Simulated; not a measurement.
{"formula": "GeAs2O7", "space_group": "P-1", "property": "relaxed structure and formation energy", "method": {"name": "r²SCAN", "program": "dft", "known_error": "On oxides and halides in our tests, it missed measured formation enthalpies by 0.07 eV per atom and volumes by 1% on average. Its competing phases and elements may have used one too. Put on one zero, their energies agreed within 0.13 meV per atom in nine of ten, but about one magnetic run in fifty ended in another state."}, "notes": ["A learned potential took the relaxation's first steps, and DFT finished it. No distortion of lower symmetry was looked for, except any that an order of spins or orbitals brings, so the crystal may be unstable against one.", "The hull is built from a list of measured and predicted phases of these elements, in the same method. Most of those were relaxed by a learned potential and then loosely by DFT, which in a few left the potential's cell as it was.", "A label such as Ge1 counts that element's sites, in the structure's order.", "Our list of phases has no other structure of this formula, so none was compared.", "The gap in r²SCAN is typically 20 to 30% too narrow, by our tests."], "values": {"formation_energy_eV_per_atom": -1.412, "energy_above_hull_meV_per_atom": 0, "cohesive_energy_eV_per_atom": 4.36, "band_gap_eV": 3.49, "gap_is_direct": false, "least_direct_gap_eV": 3.55, "density_g_per_cm3": 4.27, "volume_Å3_per_atom": 12.99, "magnetic_order": "none", "dimensions_of_bonding": 3, "is_polar": false, "nearest_neighbours_Å": {"As–O": 1.67, "Ge–O": 1.86}, "neighbours": {"Ge1 and Ge2": "6 O at 1.86 to 1.90 Å [GeO₆ octahedron, angles 86 to 94°]", "As1 and As2": "4 O at 1.67 to 1.75 Å [AsO₄ tetrahedron, angles 100 to 118°]", "O1, O2, O4, O5, O6 and O7": "1 As at 1.67 to 1.68 Å and 1 Ge at 1.86 to 1.90 Å (As–O–Ge 126 to 140°)", "O3": "2 As at 1.74 and 1.75 Å (122° apart)"}, "lowest_mixture_of_other_formulas": [{"formula": "As2O5", "space_group": "P2_12_12_1", "share_of_atoms": 0.7, "formation_energy_eV_per_atom": -1.209, "structure_is_from": "the Materials Project"}, {"formula": "GeO2", "space_group": "P4_2/mnm", "share_of_atoms": 0.3, "formation_energy_eV_per_atom": -1.818, "structure_is_from": "the Materials Project"}], "energy_above_that_mixture_meV_per_atom": -20}, "structure": {"cell": {"a": 4.831, "b": 7.012, "c": 7.926, "alpha": 90.84, "beta": 92.68, "gamma": 104.26}, "sites": [["Ge", "1a", 0, 0, 0], ["Ge", "1h", 0.5, 0.5, 0.5], ["As", "2i", 0.0267, 0.6346, 0.2589], ["As", "2i", 0.3987, 0.7642, 0.8084], ["O", "2i", 0.1426, 0.8384, 0.1498], ["O", "2i", 0.1501, 0.3387, 0.5699], ["O", "2i", 0.1949, 0.5398, 0.8786], ["O", "2i", 0.2091, 0.9326, 0.822], ["O", "2i", 0.311, 0.2088, 0.0619], ["O", "2i", 0.3205, 0.5535, 0.2997], ["O", "2i", 0.4425, 0.7309, 0.6022]], "relaxed_in": "r²SCAN", "before_relaxation": {"source": "a guess, made by putting other elements into another crystal's structure, and relaxing or resizing it with learned potentials", "space_group": "P-1", "cell": {"a": 4.824, "b": 6.978, "c": 7.973, "alpha": 91.1, "beta": 92.8, "gamma": 104.46}, "sites": [["Ge", "1a", 0, 0, 0], ["Ge", "1h", 0.5, 0.5, 0.5], ["As", "2i", 0.0279, 0.6372, 0.2606], ["As", "2i", 0.3997, 0.7637, 0.8087], ["O", "2i", 0.1465, 0.8403, 0.1505], ["O", "2i", 0.1485, 0.3349, 0.5689], ["O", "2i", 0.1952, 0.5381, 0.8768], ["O", "2i", 0.2115, 0.9337, 0.8233], ["O", "2i", 0.3088, 0.2123, 0.0623], ["O", "2i", 0.32, 0.553, 0.3008], ["O", "2i", 0.4418, 0.7315, 0.603]]}}, "notes_on_the_results": {"notes": ["Through its 6 O, each Ge shares corners with 6 As. Through its 4 O, each As shares corners with 3 Ge and 1 As (As–O–As 122°).", "The formation energy is relative to diamond Ge, black As (not its usual form) and O₂ molecules.", "The relaxed crystal is itself among the listed phases, one built by analogy with a form of GeP₂O₇.", "No moments survive from a start with parallel spins.", "The band gap is indirect, from the zone-boundary point k = (0, 0.5, −0.5) to Γ. The least direct gap lies at Γ. Here k is in the reciprocal axes of the conventional cell."]}, "run_times": {"relaxation_and_ground_state": ["The learned potential PET-MAD, first guess at the structure, which DFT may not use (20 atoms): 13 s on 4 vCPUs (AMD EPYC).", "r²SCAN single point, 2 runs (20 atoms): 9 s (40 k-points, spin-polarised) and 15 s (160 k-points) on 16 vCPUs (AMD EPYC).", "r²SCAN relaxation (20 atoms, 40 k-points, 5 steps): 9 s on 16 vCPUs (AMD EPYC).", "r²SCAN single point with band energies, 3 runs (20 atoms, 40 k-points): from 7 s (bands at 15 k-points) to 14 s (bands at 155 k-points) on 16 vCPUs (AMD EPYC), summing to 29 s.", "Together these used 17 vCPU-minutes."]}}